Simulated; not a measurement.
{"series": "cyclo[CH(O)CH2CH2CHCHCH]* + O* → cyclo[CCHCH(O)CH2CH2CH]* + OH*, on the clean faces of conductors", "what_changes": "the face", "about": "These values are gathered from the members' own records, and the series may have further members that aren't given here. A pair of members is compared in the methods that have both. The methods disagree on it if two put it in opposite orders, each by more than any stated margin, and it's otherwise too close to tell if one is within that margin. Signs are counted likewise. A percentage is null where the mean size is within the margin. Agreement between methods doesn't show that they're right.", "quantities": [{"quantity": "the reaction's energy, in eV", "methods_and_checks": ["Plane-wave PAW DFT. rev-vdW-DF2 made the structures and vibrations, from starts that learned potentials proposed, and r²SCAN+rVV10, optB88-vdW and RPBE are single points on those structures. optB88-vdW is close kin to rev-vdW-DF2, so their agreement shows little, and RPBE has no dispersion, so it binds large fragments too weakly. A star marks what is adsorbed. Each fragment is alone in its cell on a clean face, where a film that grows is crowded and rough. Energies are electronic, with no zero-point energy unless they say so. Against 9 binding energies of H, O and small molecules on Ru, Rh and Ir, derived from measurements, the mean absolute error was 0.33 eV (29% of the mean size) in rev-vdW-DF2, 0.49 (43%) in r²SCAN+rVV10, 0.33 (29%) in optB88-vdW and 0.29 (25%) in RPBE. In rev-vdW-DF2, all of them were too strong. RPBE's error is mostly that of NH₃ and two alkanes, which it binds too weakly or not at all. In rev-vdW-DF2, 7 differences between them of over 0.2 eV (0.61 on average) were 25% off, and 100% had the right sign. So rev-vdW-DF2 missed our pass mark (0.2 eV and 25%, with differences under 50% off and 85% right in sign). Trends between faces are barely tested. No measured case had a halogen, a precursor or a large ligand, or was on Mo or a compound."], "members": [{"member": "Ru(0001)", "rev-vdW-DF2": 0.78, "r²SCAN+rVV10": 0.84, "optB88-vdW": 0.81, "RPBE": 0.73}, {"member": "W(110)", "rev-vdW-DF2": 0.7, "r²SCAN+rVV10": 0.71, "optB88-vdW": 0.73, "RPBE": 0.69}], "agreement": {"margin": 0.05, "all methods but RPBE": {"on_each_member's_sign": {"agree": 2, "disagree": 0}, "on_each_pair's_order": {"agree": 1, "disagree": 0}}, "all methods": {"on_each_member's_sign": {"agree": 2, "disagree": 0}, "on_each_pair's_order": {"agree": 0, "disagree": 0, "too_close_to_tell": 1}}, "r²SCAN+rVV10 against rev-vdW-DF2": {"on_each_member's_sign": {"agree": 2, "disagree": 0}, "on_each_pair's_order": {"agree": 1, "disagree": 0}, "mean_difference": 0.035, "mean_absolute_difference_as_percent_of_the_mean_size": 4.7, "mean_absolute_difference_in_changes_between_members_as_percent_of_their_mean_size": 62.5}, "optB88-vdW against rev-vdW-DF2": {"on_each_member's_sign": {"agree": 2, "disagree": 0}, "on_each_pair's_order": {"agree": 1, "disagree": 0}, "mean_difference": 0.03, "mean_absolute_difference_as_percent_of_the_mean_size": 4.1, "mean_absolute_difference_in_changes_between_members_as_percent_of_their_mean_size": 0.0}, "RPBE against rev-vdW-DF2": {"on_each_member's_sign": {"agree": 2, "disagree": 0}, "on_each_pair's_order": {"agree": 0, "disagree": 0, "too_close_to_tell": 1}, "mean_difference": -0.03, "mean_absolute_difference_as_percent_of_the_mean_size": 4.1, "mean_absolute_difference_in_changes_between_members_as_percent_of_their_mean_size": 50.0}}}, {"quantity": "the barrier, as the rise from the reactants to the highest of them, the top and the products, in eV", "methods_and_checks": ["Plane-wave PAW DFT. rev-vdW-DF2 made the structures and vibrations, from starts that learned potentials proposed, and r²SCAN+rVV10, optB88-vdW and RPBE are single points on those structures. optB88-vdW is close kin to rev-vdW-DF2, so their agreement shows little, and RPBE has no dispersion, so it binds large fragments too weakly. A star marks what is adsorbed. Each fragment is alone in its cell on a clean face, where a film that grows is crowded and rough. Energies are electronic, with no zero-point energy unless they say so. Against 15 barriers of small molecules on Ru, Rh, Ir and NiAl, derived from measurements (three are those of functionals that match molecular beams, one of them RPBE), the mean absolute error was 0.41 eV (46% of the mean size) in rev-vdW-DF2, 0.50 (55%) in r²SCAN+rVV10, 0.35 (39%) in optB88-vdW and 0.16 (18%) in RPBE. On average rev-vdW-DF2 put the 7 from the gas 0.56 eV (77%) too low, the 5 splittings on the surface 0.29 eV (31%) too low and the 3 recombinations 0.28 eV (22%) too high. In rev-vdW-DF2, 29 differences between them of over 0.2 eV (0.87 on average) were 58% off, and 86% had the right sign. So rev-vdW-DF2 missed our pass mark (0.2 eV and 25%, with differences under 50% off and 85% right in sign). RPBE met it. Trends between faces are barely tested. No measured case had a halogen, a precursor or a large ligand, or was on Mo or a silicide."], "members": [{"member": "Ru(0001)", "rev-vdW-DF2": 1.66, "r²SCAN+rVV10": 1.77, "optB88-vdW": 1.73, "RPBE": 1.68}, {"member": "W(110)", "rev-vdW-DF2": 1.49, "r²SCAN+rVV10": 1.62, "optB88-vdW": 1.54, "RPBE": 1.52}], "agreement": {"margin": 0.05, "all methods but RPBE": {"on_each_member's_sign": {"agree": 2, "disagree": 0}, "on_each_pair's_order": {"agree": 1, "disagree": 0}}, "all methods": {"on_each_member's_sign": {"agree": 2, "disagree": 0}, "on_each_pair's_order": {"agree": 1, "disagree": 0}}, "r²SCAN+rVV10 against rev-vdW-DF2": {"on_each_member's_sign": {"agree": 2, "disagree": 0}, "on_each_pair's_order": {"agree": 1, "disagree": 0}, "mean_difference": 0.12, "mean_absolute_difference_as_percent_of_the_mean_size": 7.6, "mean_absolute_difference_in_changes_between_members_as_percent_of_their_mean_size": 11.8}, "optB88-vdW against rev-vdW-DF2": {"on_each_member's_sign": {"agree": 2, "disagree": 0}, "on_each_pair's_order": {"agree": 1, "disagree": 0}, "mean_difference": 0.06, "mean_absolute_difference_as_percent_of_the_mean_size": 3.8, "mean_absolute_difference_in_changes_between_members_as_percent_of_their_mean_size": 11.8}, "RPBE against rev-vdW-DF2": {"on_each_member's_sign": {"agree": 2, "disagree": 0}, "on_each_pair's_order": {"agree": 1, "disagree": 0}, "mean_difference": 0.025, "mean_absolute_difference_as_percent_of_the_mean_size": 1.6, "mean_absolute_difference_in_changes_between_members_as_percent_of_their_mean_size": 5.9}}}]}